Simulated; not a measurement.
{"formula": "KCuNiF6", "space_group": "Imma", "property": "relaxed structure and formation energy", "method": {"name": "r²SCAN+U (U = 3 eV on Cu and 2.4 eV on Ni)", "program": "dft", "known_error": "On oxides, oxysalts and halides of mono- and divalent Cu in our tests, each left out of the fit of its elements' energies, it missed measured formation enthalpies by 0.02 eV per atom on average. Its competing phases and elements may have used any of our builds. Put on one zero, their energies agreed within 0.13 meV per atom in nine of ten, but about one magnetic run in fifty ended in another state."}, "notes": ["A learned potential took the relaxation's first steps, and DFT finished it. No distortion of lower symmetry was looked for, except any that an order of spins or orbitals brings, so the crystal may be unstable against one.", "The hull is built from a list of measured and predicted phases of these elements, in the same method. Most of those were relaxed by a learned potential and then loosely by DFT, which in a few left the potential's cell as it was.", "The energies of the metals with a U, and of O₂, F₂ and Cl₂, each have a shift that is fitted to measured formation enthalpies.", "In our tests on fluorides of Cr and Co, the method favoured the metal's higher valence by about 0.2 eV per metal atom, which bears on the energy above the hull.", "A label such as F1 counts that element's sites, in the structure's order.", "The formation energy is relative to bcc K, Cu's fitted energy, Ni's fitted energy and F₂'s fitted energy.", "Our list of phases has no other structure of this formula, so none was compared.", "In our tests on five chlorides and bromides, the gap in r²SCAN with a U was up to 1.5 eV too narrow. We have tested no fluoride, whose gap may be several eV too narrow.", "r²SCAN+U can choose the wrong magnetic order, or give one to a crystal that really has none.", "Where Cu is beyond divalent, the gap and the moments can be false: r²SCAN with a U gave both to LaCuO₃, whose films are paramagnetic metals (Wang et al., arXiv:2504.07369, 2025)."], "caution": "Some of these results are doubtful; see the notes after them.", "structure": {"cell": {"a": 7.074, "b": 7.103, "c": 10.139}, "sites": [["K", "4e", 0, 0.25, 0.6063], ["Cu", "4a", 0, 0, 0], ["Ni", "4c", 0.25, 0.25, 0.25], ["F", "4e", 0, 0.25, 0.3306], ["F", "4e", 0, 0.25, 0.9323], ["F", "16j", 0.1933, 0.0474, 0.1235]], "relaxed_in": "r²SCAN+U (U = 3 eV on Cu and 2.4 eV on Ni)", "before_relaxation": {"source": "a calculated one from the Alexandria database", "space_group": "Imma", "cell": {"a": 7.107, "b": 7.33, "c": 10.127}, "sites": [["K", "4e", 0, 0.25, 0.6142], ["Cu", "4a", 0, 0, 0], ["Ni", "4c", 0.25, 0.25, 0.25], ["F", "4e", 0, 0.25, 0.3331], ["F", "4e", 0, 0.25, 0.9334], ["F", "16j", 0.1964, 0.0427, 0.1251]]}}, "values": {"formation_energy_eV_per_atom": -2.199, "energy_above_hull_meV_per_atom": 20, "band_gap_eV": 0.15, "gap_is_direct": true, "least_direct_gap_eV": 0.15, "density_g_per_cm3": 3.59, "volume_Å3_per_atom": 14.15, "magnetic_order": "ferrimagnetic", "kind_of_order_is_decided_in_this_method": true, "net_moment_μB_per_formula_unit": 0.0, "dimensions_of_bonding": 3, "is_polar": false, "nearest_neighbours_Å": {"Cu–F": 1.88, "Ni–F": 1.95, "K–F": 2.8}, "neighbours": {"K": "6 F (1 at 2.80, 4 at 3.03 and 1 at 3.31 Å) [6 more F at 3.49 to 3.56 Å]", "Cu": "6 F (4 at 1.88 and 2 at 1.90 Å) [CuF₆ octahedron, angles 86 to 94°]", "Ni": "6 F (2 at 1.95 and 4 at 1.97 Å) [NiF₆ octahedron, angles 85 to 95°]", "F1": "2 Ni at 1.95 Å (130° apart) and 1 K at 2.80 Å", "F2": "2 Cu at 1.90 Å (138° apart) and 1 K at 3.31 Å", "F3": "1 Cu at 1.88 Å, 1 Ni at 1.97 Å (Cu–F–Ni 135°) and 1 K at 3.03 Å"}, "shortest_distances_of_other_pairs_Å": {"Ni–Ni": 3.54, "Cu–Cu": 3.55, "Cu–Ni": 3.56}, "lowest_mixture_of_other_formulas": [{"formula": "K2NiF6", "space_group": "Fm-3m", "share_of_atoms": 0.5, "formation_energy_eV_per_atom": -2.417, "structure_is_from": "the Materials Project"}, {"formula": "CuF2", "space_group": "P2_1/c", "share_of_atoms": 0.333, "formation_energy_eV_per_atom": -1.878, "structure_is_from": "the Materials Project"}, {"formula": "NiF2", "space_group": "P4_2/mnm", "share_of_atoms": 0.167, "formation_energy_eV_per_atom": -2.309, "structure_is_from": "the Materials Project"}], "energy_above_that_mixture_meV_per_atom": 20}, "notes_on_the_results": {"notes": ["Through its 6 F, Cu shares corners with 2 Cu (Cu–F–Cu 138°) and 4 Ni. Through its 6 F, Ni shares corners with 4 Cu and 2 Ni (Ni–F–Ni 130°). That count leaves out K.", "Occupations of the d shells' natural orbitals, out of 1 for each spin, with U = 3 eV on Cu and 2.4 eV on Ni: Cu, majority 0.99 × 5 and minority 0.99 × 3, 0.50, 0.38; Ni, majority 1.00 × 3, 0.97, 0.96 and minority 1.00 × 3, 0.12, 0.11.", "The electrons with a U may settle in several states, and this is the lowest that a search found in this cell.", "The band gap is direct, at the zone-boundary point k = (0, 0, 1). Both edges of the gap belong to the spin of the negative moments. The conduction bands are as low at Γ, to within 0.01 eV. Here k is in the reciprocal axes of the conventional cell."]}, "run_times": {"relaxation_and_ground_state": ["The learned potential PET-OMat, first guess at the structure, which DFT may not use (18 atoms): 7 s on 4 vCPUs (AMD EPYC).", "r²SCAN+U single point, 7 runs (18 atoms): from 14 s (3×3×3 k-mesh, spin-polarised, light settings) to 53 s (48 k-points, spin-polarised) on 4 vCPUs (Intel Xeon), summing to 3.7 min.", "r²SCAN+U single point, 15 runs (spin-polarised): from 13 s (18 atoms, 5×5×5 k-mesh, light settings) to 73 s (36 atoms, 72 k-points) on 16 vCPUs (Intel Xeon), summing to 8.2 min.", "r²SCAN+U search for the lowest filling of the orbitals, 2 runs (18 atoms, 2×2×2 k-mesh, spin-polarised, light settings): 17 s to 4.6 min each on 4 vCPUs (Intel Xeon).", "r²SCAN+U single point, 2 runs (18 atoms, 48 k-points, spin-polarised): 84 s to 2.0 min each on 4 vCPUs (Intel Xeon).", "r²SCAN+U relaxation, 3 runs (spin-polarised): from 27 s (18 atoms, 144 k-points, 5 steps) to 60 s (36 atoms, 36 k-points, 9 steps) on 16 vCPUs (Intel Xeon), summing to 2.0 min.", "r²SCAN+U single point with band energies, 2 runs (18 atoms, 144 k-points, spin-polarised): 13 s (bands at 11 k-points) and 55 s (bands at 95 k-points) on 16 vCPUs (Intel Xeon).", "Together these used 3.8 vCPU-hours."]}}